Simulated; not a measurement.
{"title": "C₂H₅* → H* + C₂H₄(g), at the two atoms of one dimer (As–C₂H₅ and bare As) on GaAs(001)-c(4×4)β", "sort": "β-hydride elimination", "process": "epitaxy on GaAs from the vapour, or its doping, pretreatment or contamination", "equation": "C₂H₅* → H* + C₂H₄(g)", "surface": "GaAs(001)-c(4×4)β: blocks of three As dimers on a whole layer of As. It is clean but for the reacting site. The site is the two atoms of one dimer (As and As), of which the first bears C₂H₅ and the second nothing. That dimer is the middle one of its block. In the equation, * marks a group on the surface.", "series": [{"series": "β-hydride elimination, as the reaction changes (crystal: GaAs; face: (001)-c(4×4)β; cover of the other sites: none; site: the two atoms of one dimer; other atom's group: nothing)", "what_changes": "the reaction", "here": "C₂H₅* → H* + C₂H₄(g), at the two atoms of one dimer (As–C₂H₅ and bare As)"}, {"series": "β-hydride elimination, as the crystal changes (reaction: C₂H₅* → H* + C₂H₄(g); face: (001)-c(4×4)β; cover of the other sites: none; other atom's group: nothing; at the two atoms of one dimer (As–C₂H₅ and bare As))", "what_changes": "the crystal", "here": "GaAs"}, {"series": "β-hydride elimination, as the face changes (reaction: C₂H₅* → H* + C₂H₄(g); crystal: GaAs; cover of the other sites: none; other atom's group: nothing)", "what_changes": "the face", "here": "(001)-c(4×4)β, at the two atoms of one dimer (As–C₂H₅ and bare As)"}], "method": {"slab": "The slab has 8 atomic layers, and was built at the bulk's r²SCAN+rVV10 lattice constants. Its lowest two layers are held, as is the underside's ending of H on three dangling bonds in four. The top's reconstruction and cover were chosen, and weren't tested against others. For this record DFT relaxed all but the 28 held atoms of the slab's 81 (Ga₂₄As₃₈C₂H₁₇), in a periodic cell of 11.30 by 11.30 Å at 90° (1.28 nm²) that is 27.5 Å high.", "dft": "Plane-wave PAW DFT in our DFT code, with a cutoff of 510 eV (around which the plane waves fade out), a 2×2 mesh of k-points shifted from Γ by 0.5 and 0.5 of a step, Gaussian smearing of 0.02 eV and a dipole correction. Each gas is one molecule in a box, at the same cutoff. Structures were converged on r²SCAN+rVV10's own forces, to 0.03 eV/Å unless a doubt says otherwise, by our optimiser, in which a learned potential only chooses the next point. Each energy is then a single point with a search for lower electronic states, magnetic ones included. The values in HSE06-D3(BJ), rev-vdW-DF2 and RPBE are such single points on r²SCAN+rVV10's structures, and not those methods' own minima or saddles. RPBE has no dispersion term, so can put a state that dispersion binds, as it does a large adsorbed molecule, far too high.", "search": "Paths were searched with the potential PET-MAD (PET-MAD-S 1.6, learned from r²SCAN without spin), with D3(BJ) added. From 4 choices of reacting atoms it relaxed 106 poses with the bonds half made, tried to climb from 14 of them to saddles, and drove the bonds from 26 other starts, and found 3 paths, repeats included. The choices were of these sorts: the group's β H atom goes to the As atom that bore the alkyl; the group's β H atom goes to a surface As atom that is bonded to its site; the group's β H atom goes to a surface As atom that is two bonds from its site. 2 of the lowest paths were then tried in DFT. The record gives one that runs downhill from the gas if there is one, and otherwise the lowest, preferring those without side reactions. Each saddle has a negative curvature in DFT, and was followed down on both sides. A lower path, or another reaction altogether, may exist.", "zero_point_terms": "They are harmonic, from the vibrations of 13 atoms at and around the reacting bonds, with all the others held. Each is for r²SCAN+rVV10's own states, and needn't suit a method whose value is between others.", "warnings": "The optimiser's points go through the program's interface for dynamics, which can warn of a trajectory's energy whenever the search jumps to an unrelated structure. A real change of electronic state at a given structure shows against its single point, and is then listed as a doubt."}, "known_errors": ["Too few measurements were found to check this sort of step. Against 2 barriers to ethylene's leaving from ethyl groups on Si(001), with and without Ge, with zero-point terms added and the lowest of our mechanisms for each, r²SCAN+rVV10 was off by 0.06 eV on average (3% of their mean size), and too high in 1. On the same structures the error was 0.17 eV (9%) in HSE06-D3(BJ), 0.16 eV (8%) in rev-vdW-DF2, 0.59 eV (31%) in RPBE. Both references rest on desorption peaks with an assumed prefactor, and are uncertain by about 15%.", "In 94 random steps of this kind, a second search with two to four times the tries found a path more than 0.1 eV lower, or one with no barrier, in 6, where barriers averaged 1.0 eV. Six slower ones hadn't ended, and neither search can find a mechanism that wasn't among its routes.", "On our structures, mostly of non-metals, VASP's single points repeated 133 of r²SCAN+rVV10's barriers to 0.008 eV on average (1% of their mean size), and 159 reaction energies to 0.012 eV (1%). A finer k-mesh moved such values by under 0.01 eV on average (under 1%), and by 0.17 eV at most.", "Energies are electronic ones, extrapolated to no smearing, with no zero-point, thermal or entropy terms and no spin–orbit coupling. They hold for this slab and coverage, and the slab's size wasn't varied for this case."], "doubts": ["Some of these results are doubtful; see the notes after them."], "reacting_bonds": {"site_and_mechanism": "the group's β H atom goes to a surface As atom that is bonded to its site", "bonds_to_form": ["H78–As6"], "bonds_to_break": ["C76–H78", "As4–C75"], "bonds_free_to_break_or_stay": ["As4–C76"]}, "outcome": "One saddle was found on the path.", "values": [{"quantity": "barrier, for a part of the step", "definition": "The energy of the saddle less that of the surface before the step. The path itself starts 0.13 eV above the latter, and no barrier between those two was calculated.", "eV": {"r²SCAN+rVV10": 1.89, "HSE06-D3(BJ)": 2.03, "rev-vdW-DF2": 1.86, "RPBE": 1.66}, "agreement": "The slab's 3 methods with dispersion span 0.17 eV, or 9% of r²SCAN+rVV10's value.", "zero_point_term_to_add_eV": {"r²SCAN+rVV10": -0.23}}, {"quantity": "reverse barrier, for a part of the step", "definition": "The energy of the saddle less that of the path's end.", "eV": {"r²SCAN+rVV10": 0.35, "HSE06-D3(BJ)": 0.42, "rev-vdW-DF2": 0.37, "RPBE": 0.47}, "agreement": "The slab's 3 methods with dispersion span 0.07 eV, or 20% of r²SCAN+rVV10's value.", "zero_point_term_to_add_eV": {"r²SCAN+rVV10": -0.06}}, {"quantity": "reaction energy", "definition": "The energy of the products apart less that of the surface before the step. It's negative where the step releases energy. The surface after was relaxed from this path's end, and may not be in its lowest form.", "eV": {"r²SCAN+rVV10": 1.69, "HSE06-D3(BJ)": 1.82, "rev-vdW-DF2": 1.62, "RPBE": 1.11}, "agreement": "The slab's 3 methods with dispersion agree on the sign, and span 0.20 eV, or 12% of r²SCAN+rVV10's value. RPBE, without dispersion, has the same sign as r²SCAN+rVV10.", "zero_point_term_to_add_eV": {"r²SCAN+rVV10": -0.2}}, {"quantity": "reaction energy to the lowest product found", "definition": "The same equation's energy, to the lowest product of a separate search over sites and conformers, which a learned potential proposed and DFT relaxed. No path to that product was calculated. This case's series take this value. Its route or site, before it relaxed: the group's β H atom goes to a surface As atom that is two bonds from its site. In it As4 is bonded to As10, As11 and As6; As5 is bonded to H78, As13, As11 and As1; H78 is bonded to As5.", "eV": {"r²SCAN+rVV10": 1.49, "HSE06-D3(BJ)": 1.58, "rev-vdW-DF2": 1.33, "RPBE": 0.87}, "agreement": "The slab's 3 methods with dispersion agree on the sign, and span 0.25 eV, or 17% of r²SCAN+rVV10's value. RPBE, without dispersion, has the same sign as r²SCAN+rVV10."}, {"quantity": "reaction energy before anything leaves", "definition": "The energy of the path's end less that of the surface before the step.", "eV": {"r²SCAN+rVV10": 1.54, "HSE06-D3(BJ)": 1.61, "rev-vdW-DF2": 1.49, "RPBE": 1.19}, "agreement": "The slab's 3 methods with dispersion agree on the sign, and span 0.12 eV, or 8% of r²SCAN+rVV10's value. RPBE, without dispersion, has the same sign as r²SCAN+rVV10.", "zero_point_term_to_add_eV": {"r²SCAN+rVV10": -0.17}}, {"quantity": "desorption energy of what leaves", "definition": "The energy of the products apart less that of the path's end. It includes the surface's relaxation afterwards, and no barrier to it was searched for.", "eV": {"r²SCAN+rVV10": 0.16, "HSE06-D3(BJ)": 0.21, "rev-vdW-DF2": 0.13, "RPBE": -0.08}, "agreement": "The slab's 3 methods with dispersion agree on the sign, and span 0.08 eV, or 50% of r²SCAN+rVV10's value. RPBE, without dispersion, has the opposite sign to r²SCAN+rVV10.", "zero_point_term_to_add_eV": {"r²SCAN+rVV10": -0.03}}], "notes": ["Where two minima follow each other on the path, the saddle between them wasn't located. They can differ in conformation or in bonding.", "No rate is given, since the barrier or the vibrations that were calculated don't support one.", "In HSE06-D3(BJ) the total moment of the surface before the step doesn't fit the number of electrons, since levels are partly filled over the k-points. A state with a gap may lie lower in that method."], "states": {"about": "All of these are r²SCAN+rVV10's, unless a key names another method. An atom's number is its place in the cell, and a bonded neighbour is any atom within about 1.3 times the sum of the covalent radii, which at a saddle can be a mere contact. Energies count from the surface before the step, with any arriving gas far away. An imaginary wavenumber is from DFT's curvature along a direction that the optimiser's model gave, so its size is a lower limit. Stiff vibrations are the harmonic ones above 1300 cm⁻¹, of the atoms around the reacting bonds alone. Bader's charges are left out where their basins were doubtful, and on a slab with covalent bonds between like atoms, where their signs can mislead. Löwdin's are on another scale, and are too positive by the electrons that their orbitals miss, as their mean shows. Atoms' moments are Hirshfeld's. A slab's gap and edges are those of the whole thin slab at its k-points, surface states and underside included, so they aren't the material's own. Those points omit Γ, so they can overstate even the slab's gap, and serve only to compare states. Where a molecule has no bound empty level, its LUMO is a state of its box. The dipole is the whole cell's, and is positive where its positive end is on top.", "in_order": [{"state": "the surface before the step", "is": "a minimum", "energy_eV": 0.0, "lengths_Å": {"H78–As6": 5.3, "C76–H78": 1.09, "As4–C75": 1.97, "As4–C76": 2.89}, "bonded_neighbours_Å": {"As4": "C75 1.97, As11 2.54, As10 2.54, As6 2.56", "As6": "As14 2.51, As12 2.51, As4 2.56", "C75": "H80 1.09, H81 1.09, C76 1.52, As4 1.97", "C76": "H79 1.09, H77 1.09, H78 1.09, C75 1.52", "H78": "C76 1.09"}, "loewdin_charges_e": {"As4": 0.39, "As6": 0.06, "C75": -0.41, "C76": -0.44, "H78": 0.19, "mean of all atoms": 0.03}, "gap_eV": {"r²SCAN+rVV10": 0.0, "HSE06-D3(BJ)": 0.0}, "dipole_e_Å": -0.1}, {"state": "the path's start", "is": "a minimum", "energy_eV": 0.13, "lengths_Å": {"H78–As6": 3.15, "C76–H78": 1.09, "As4–C75": 1.98, "As4–C76": 2.94}}, {"state": "intermediate 1", "is": "a minimum", "energy_eV": 1.0, "lengths_Å": {"H78–As6": 3.0, "C76–H78": 1.11, "As4–C75": 4.66, "As4–C76": 4.06}}, {"state": "the saddle", "is": "a saddle", "energy_eV": 1.89, "lengths_Å": {"H78–As6": 1.73, "C76–H78": 1.52, "As4–C75": 4.05, "As4–C76": 3.96}, "angles_deg": {"C76–H78–As6": 162}, "imaginary_wavenumber_per_cm": 1043, "stiff_vibrations_per_cm": [1341, 1459, 1581, 3097, 3144, 3180, 3238], "bonded_neighbours_Å": {"As4": "As11 2.49, As10 2.52, As6 2.52", "As6": "H78 1.73, As14 2.48, As4 2.52, As12 2.86", "C75": "H80 1.08, H81 1.08, C76 1.36", "C76": "H79 1.09, H77 1.09, C75 1.36", "H78": "As6 1.73"}, "loewdin_charges_e": {"As4": 0.06, "As6": 0.1, "C75": -0.26, "C76": -0.33, "H78": 0.08, "mean of all atoms": 0.03}, "moments_muB": {"cell": 1.0, "As12": 0.33, "C75": 0.26}, "gap_eV": {"r²SCAN+rVV10": 0.65, "HSE06-D3(BJ)": 0.95}, "dipole_e_Å": -0.07}, {"state": "the path's end", "is": "a minimum", "energy_eV": 1.54, "lengths_Å": {"H78–As6": 1.54, "C76–H78": 2.88, "As4–C75": 3.86, "As4–C76": 3.85}, "stiff_vibrations_per_cm": [1382, 1469, 1676, 2028, 3122, 3134, 3194, 3221], "bonded_neighbours_Å": {"As4": "As11 2.48, As6 2.51, As10 2.53", "As6": "H78 1.54, As14 2.49, As4 2.51", "C75": "H80 1.08, H81 1.08, C76 1.33", "C76": "H79 1.08, H77 1.08, C75 1.33", "H78": "As6 1.54"}, "loewdin_charges_e": {"As4": 0.09, "As6": 0.11, "C75": -0.28, "C76": -0.29, "H78": 0.03, "mean of all atoms": 0.03}, "moments_muB": {"cell": 1.0, "As12": 0.45}, "gap_eV": {"r²SCAN+rVV10": 0.47, "HSE06-D3(BJ)": 0.81}, "dipole_e_Å": -0.3, "other_bonds_since_the_reactants": "As6–As12 parted"}, {"state": "the surface after the step", "is": "a minimum", "lengths_Å": {"H78–As6": 1.54}, "stiff_vibrations_per_cm": [2017], "bonded_neighbours_Å": {"As4": "As11 2.48, As6 2.51, As10 2.53", "As6": "H78 1.54, As14 2.49, As4 2.51", "H78": "As6 1.54"}, "loewdin_charges_e": {"As4": 0.09, "As6": 0.12, "H78": 0.02, "mean of all atoms": 0.03}, "moments_muB": {"cell": 1.0, "As12": 0.45}, "gap_eV": {"r²SCAN+rVV10": 0.46, "HSE06-D3(BJ)": 0.8}, "band_edges_from_the_vacuum_eV": {"r²SCAN+rVV10": {"highest_filled": -5.19, "lowest_empty": -4.73}, "HSE06-D3(BJ)": {"highest_filled": -5.39, "lowest_empty": -4.58}}, "dipole_e_Å": -0.36, "other_bonds_since_the_reactants": "As6–As12 parted"}, {"state": "the leaving gas", "is": "a molecule of C₂H₄", "stiff_vibrations_per_cm": [1384, 1473, 1685, 3122, 3137, 3195, 3225], "bonded_neighbours_Å": {"C75": "H80 1.08, H81 1.08, C76 1.32", "C76": "H79 1.08, H77 1.08, C75 1.32"}, "loewdin_charges_e": {"C75": -0.29, "C76": -0.29, "mean of all atoms": 0.04}, "homo_lumo_gap_eV": {"r²SCAN+rVV10": 6.24, "HSE06-D3(BJ)": 7.1}}]}, "structures": {"about": "Positions in Å of the reacting groups and the atoms that hold them, with the vacuum along +z. The slab is periodic in its plane, so two bonded atoms may be printed a cell apart. The minima and saddles are r²SCAN+rVV10's.", "the path's start": "As4 6.36 6.42 16.40; As6 8.21 8.26 16.79; As10 7.26 4.23 15.39; As11 4.25 7.30 15.32; As12 9.83 7.05 15.30; As14 7.04 9.86 15.27; C75 5.76 6.00 18.24; C76 6.90 5.60 19.16; H77 7.40 4.70 18.81; H78 7.64 6.39 19.26; H79 6.50 5.38 20.16; H80 5.25 6.90 18.59; H81 5.02 5.21 18.12", "the saddle": "As4 6.05 6.16 16.74; As6 7.75 8.02 16.87; As10 7.17 4.44 15.29; As11 4.34 7.18 15.26; As12 9.93 7.03 15.29; As14 6.98 9.83 15.36; C75 5.13 8.54 19.89; C76 6.47 8.73 19.72; H77 7.16 7.96 20.04; H78 6.88 8.52 18.27; H79 6.87 9.74 19.71; H80 4.43 9.35 19.75; H81 4.72 7.56 20.08", "the path's end": "As4 5.95 6.13 16.77; As6 7.58 8.03 16.99; As10 7.15 4.45 15.31; As11 4.30 7.19 15.26; As12 10.04 6.97 15.26; As14 6.94 9.82 15.38; C75 4.22 7.27 20.02; C76 5.49 7.38 20.38; H77 6.21 6.61 20.15; H78 6.63 8.63 18.05; H79 5.85 8.25 20.91; H80 3.49 8.04 20.25; H81 3.85 6.39 19.49"}, "notes_on_the_results": {"doubts": ["As4–C75 parted between the path's start and intermediate 1, where no saddle was located, so the saddles given are those of other parts of the step.", "Intermediate 1 lies 0.87 eV above the path's start. No path up to it was converged, so a higher saddle may lie there.", "By the path's end, As6–As12 parted too. The equation doesn't show that, and the energies include it.", "Another proposed path, which might be lower, came to nothing in DFT. It reacted in another way first.", "The single point of the path's start has a force of 0.19 eV/Å, where the run that made its structure had 0.02."]}, "run_times": ["relaxations with the learned potential PET-MAD and D3(BJ) (81 atoms): 23 s on 8 vCPUs (Intel Xeon).", "search for the step's paths with the learned potential PET-MAD and D3(BJ) (81 atoms): 3,549 s on 16 vCPUs (AMD EPYC).", "r²SCAN+rVV10 relaxation in our DFT code, with the learned potential PET-MAD choosing the steps, 5 runs (75 to 81 atoms): 270 to 1,360 s each on 16 vCPUs (AMD EPYC, AMD EPYC 9755, Intel Xeon).", "r²SCAN+rVV10 single point in our DFT code, with a search for lower electronic states, 9 runs (75 to 81 atoms): 176 to 619 s each on 16 vCPUs (AMD EPYC, AMD EPYC 9755, Intel Xeon).", "r²SCAN+rVV10 search for saddles and their ends in our DFT code, with the learned potential PET-MAD choosing the steps (81 atoms): 20,894 s on 16 vCPUs (Intel Xeon).", "search for the lowest product with the learned potential PET-MAD and D3(BJ) (81 atoms): 115 s on 16 vCPUs (Intel Xeon).", "r²SCAN+rVV10 relaxation of a molecule in our DFT code, with the learned potential PET-MAD choosing the steps (6 atoms): 15 s on 8 vCPUs (AMD EPYC).", "r²SCAN+rVV10 single point of a molecule in our DFT code, with a search for lower electronic states (6 atoms): 23 s on 8 vCPUs (AMD EPYC).", "rev-vdW-DF2 single point in our DFT code, with a search for lower electronic states, 2 runs (75 to 81 atoms): 182 to 340 s each on 16 vCPUs (Intel Xeon).", "RPBE single point in our DFT code, with a search for lower electronic states, 2 runs (75 to 81 atoms): 274 to 418 s each on 16 vCPUs (Intel Xeon).", "HSE06-D3(BJ) single point in our DFT code, with a search for lower electronic states (75 atoms): 30 s on one H100.", "rev-vdW-DF2 single point of a molecule in our DFT code, with a search for lower electronic states (6 atoms): 12 s on 8 vCPUs (AMD EPYC).", "RPBE single point of a molecule in our DFT code, with a search for lower electronic states (6 atoms): 7 s on 8 vCPUs (AMD EPYC).", "HSE06-D3(BJ) single point of a molecule in our DFT code, with a search for lower electronic states (6 atoms): 14 s on 8 vCPUs (AMD EPYC).", "HSE06-D3(BJ) single point in our DFT code, with a search for lower electronic states (81 atoms): 793 s on 32 vCPUs (Intel Xeon).", "rev-vdW-DF2 single points on 3 structures in our DFT code, with a search for lower electronic states (81 atoms): 1,128 s on 16 vCPUs (Intel Xeon).", "RPBE single points on 3 structures in our DFT code, with a search for lower electronic states (81 atoms): 762 s on 16 vCPUs (Intel Xeon).", "HSE06-D3(BJ) single points on 3 structures in our DFT code, with a search for lower electronic states (81 atoms): 2,972 s on 32 vCPUs (AMD EPYC 9755).", "r²SCAN+rVV10 force constants by finite differences in our DFT code, 4 runs (75 to 81 atoms): 3,041 to 5,046 s each on 16 vCPUs (Intel Xeon).", "r²SCAN+rVV10 force constants by finite differences in our DFT code (6 atoms): 149 s on 8 vCPUs (Intel Xeon)."]}